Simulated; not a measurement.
{"series": "Core levels after a step on hydroxylated β-Ga₂O₃(010), with 5.8 terminal OH and 5.8 bridging OH per nm²: HY replaces a surface OH with Y, releasing H₂O", "what_changes": "the molecule HY", "about": "These values are gathered from the members' own records, and the series may have further members that aren't given here. A pair of members is compared in the methods that have both. The methods disagree on it if two put it in opposite orders, each by more than any stated margin, and it's otherwise too close to tell if one is within that margin. Signs are counted likewise. A percentage is null where the mean size is within the margin. Agreement between methods doesn't show that they're right.", "quantities": [{"quantity": "O 1s binding energy from the clean face's vacuum level, in eV", "methods_and_checks": ["Plane-wave PAW DFT in VASP 6.6.1, as the difference of total energies with and without a core hole, corrected on a surface for the hole's periodic images. Each functional takes the same structure, which r²SCAN+rVV10 in our DFT code relaxed, mostly from a learned potential's proposal. Each element's binding energies are tied to one measured line, so the functionals' agreement on their size shows little, and it's their changes between members that test them. The runs have a frozen core, and on our test molecules r²SCAN's 2p shifts of Al, Si, P and S were on average 6 to 7% larger than all-electron PySCF's, by up to 0.6 eV, and some metals' were off by as large a share or more. A small shift whose initial- and final-state parts nearly cancel can be off by a larger one. A member with unlike atoms of an element gives the sort that its note names. Unless the quantity names an element, that atom can be of another element from one member to the next, as the one that binds comes first. Outside metals each face has its own zero, its vacuum level, so a change of binding energy between faces includes that of their potentials, and spectra wouldn't show it as it stands. Members can differ in their site and coverage, and their own records have the known errors."], "members": [{"member": "AcOH", "note": "1s of O in C2H3O2, bonded to C, and to Ga of the surface; its sort is unchecked against measurements", "r²SCAN": 537.04, "HSE06": 537.04, "PBEsol": 537.04}, {"member": "CF₃COOH", "note": "1s of O in C2F3O2, bonded to C, and to Ga of the surface; its sort is unchecked against measurements", "r²SCAN": 537.52, "HSE06": 537.54, "PBEsol": 537.47}, {"member": "EtOH", "note": "1s of O in C2H5O, bonded to C, and to Ga of the surface; its sort is unchecked against measurements", "r²SCAN": 536.06, "HSE06": 536.05, "PBEsol": 536.15}, {"member": "HCOOH", "note": "1s of O in CHO2, bonded to C, and to Ga of the surface; its sort is unchecked against measurements", "r²SCAN": 537.31, "HSE06": 537.31, "PBEsol": 537.31}, {"member": "H₂O₂", "note": "1s of O in HO2, bonded to O, and to Ga of the surface; its own record has a doubt; its sort is unchecked against measurements. Its energy was slow to settle, probably as electrons drifted into a level that the hole pulls down, so every functional's value may include some or all of that transfer.", "r²SCAN": 537.36, "HSE06": 537.45, "PBEsol": 537.39}, {"member": "MeOH", "note": "1s of O in CH3O, bonded to C, and to Ga of the surface; its sort is unchecked against measurements", "r²SCAN": 536.21, "HSE06": 536.19, "PBEsol": 536.29}, {"member": "MeSO₃H", "note": "1s of O in CH3O3S, bonded to S, and to Ga of the surface; its sort is unchecked against measurements", "r²SCAN": 537.33, "HSE06": 537.34, "PBEsol": 537.27}], "agreement": {"margin": 0.1, "all methods": {"on_each_member's_sign": {"agree": 7, "disagree": 0}, "on_each_pair's_order": {"agree": 17, "disagree": 0, "too_close_to_tell": 4}}, "HSE06 against r²SCAN": {"on_each_member's_sign": {"agree": 7, "disagree": 0}, "on_each_pair's_order": {"agree": 17, "disagree": 0, "too_close_to_tell": 4}, "mean_difference": 0.0129, "mean_absolute_difference_as_percent_of_the_mean_size": 0.0, "mean_absolute_difference_in_changes_between_members_as_percent_of_their_mean_size": 5.7}, "PBEsol against r²SCAN": {"on_each_member's_sign": {"agree": 7, "disagree": 0}, "on_each_pair's_order": {"agree": 17, "disagree": 0, "too_close_to_tell": 4}, "mean_difference": 0.0129, "mean_absolute_difference_as_percent_of_the_mean_size": 0.0, "mean_absolute_difference_in_changes_between_members_as_percent_of_their_mean_size": 10.6}}}, {"quantity": "C 1s binding energy from the clean face's vacuum level, in eV", "methods_and_checks": ["Plane-wave PAW DFT in VASP 6.6.1, as the difference of total energies with and without a core hole, corrected on a surface for the hole's periodic images. Each functional takes the same structure, which r²SCAN+rVV10 in our DFT code relaxed, mostly from a learned potential's proposal. Each element's binding energies are tied to one measured line, so the functionals' agreement on their size shows little, and it's their changes between members that test them. The runs have a frozen core, and on our test molecules r²SCAN's 2p shifts of Al, Si, P and S were on average 6 to 7% larger than all-electron PySCF's, by up to 0.6 eV, and some metals' were off by as large a share or more. A small shift whose initial- and final-state parts nearly cancel can be off by a larger one. A member with unlike atoms of an element gives the sort that its note names. Unless the quantity names an element, that atom can be of another element from one member to the next, as the one that binds comes first. Outside metals each face has its own zero, its vacuum level, so a change of binding energy between faces includes that of their potentials, and spectra wouldn't show it as it stands. Members can differ in their site and coverage, and their own records have the known errors."], "members": [{"member": "AcOH", "note": "1s of C in C2H3O2, bonded to 2 O and C; its own record has a doubt; its sort is unchecked against measurements. Its energy was slow to settle, probably as electrons drifted into a level that the hole pulls down, so every functional's value may include some or all of that transfer.", "r²SCAN": 293.83, "HSE06": 294.12, "PBEsol": 293.63}, {"member": "CF₃COOH", "note": "1s of C in C2F3O2, bonded to 2 O and C; its own record has a doubt; its sort is unchecked against measurements. Its energy was slow to settle, probably as electrons drifted into a level that the hole pulls down, so every functional's value may include some or all of that transfer.", "r²SCAN": 294.21, "HSE06": 294.56, "PBEsol": 293.97}, {"member": "EtOH", "note": "1s of C in C2H5O, bonded to 2 H, O and C; its sort is unchecked against measurements", "r²SCAN": 290.92, "HSE06": 290.99, "PBEsol": 290.86}, {"member": "EtSH", "note": "1s of C in C2H5S, bonded to 2 H, C and S; its sort is unchecked against measurements", "r²SCAN": 290.19, "HSE06": 290.23, "PBEsol": 290.15}, {"member": "HCOOH", "note": "1s of C in CHO2, bonded to H and 2 O; its own record has a doubt; its sort is unchecked against measurements. Its energy was slow to settle, probably as electrons drifted into a level that the hole pulls down, so every functional's value may include some or all of that transfer.", "r²SCAN": 293.88, "HSE06": 294.18, "PBEsol": 293.63}, {"member": "MeOH", "note": "1s of C in CH3O, bonded to 3 H and O; its sort is unchecked against measurements", "r²SCAN": 290.92, "HSE06": 290.97, "PBEsol": 290.81}, {"member": "MeSO₃H", "note": "1s of C in CH3O3S, bonded to 3 H and S; its sort is unchecked against measurements", "r²SCAN": 290.69, "HSE06": 290.78, "PBEsol": 290.6}, {"member": "aniline", "note": "1s of C in C6H6N, bonded to N and 2 C; its sort is unchecked against measurements", "r²SCAN": 290.02, "HSE06": 290.14, "PBEsol": 290.04}], "agreement": {"margin": 0.1, "all methods": {"on_each_member's_sign": {"agree": 8, "disagree": 0}, "on_each_pair's_order": {"agree": 25, "disagree": 0, "too_close_to_tell": 3}}, "HSE06 against r²SCAN": {"on_each_member's_sign": {"agree": 8, "disagree": 0}, "on_each_pair's_order": {"agree": 25, "disagree": 0, "too_close_to_tell": 3}, "mean_difference": 0.164, "mean_absolute_difference_as_percent_of_the_mean_size": 0.1, "mean_absolute_difference_in_changes_between_members_as_percent_of_their_mean_size": 7.2}, "PBEsol against r²SCAN": {"on_each_member's_sign": {"agree": 8, "disagree": 0}, "on_each_pair's_order": {"agree": 26, "disagree": 0, "too_close_to_tell": 2}, "mean_difference": -0.121, "mean_absolute_difference_as_percent_of_the_mean_size": 0.0, "mean_absolute_difference_in_changes_between_members_as_percent_of_their_mean_size": 5.8}}}, {"quantity": "shift from the substrate's own line, of a surface atom that the species has changed, in eV", "methods_and_checks": ["Plane-wave PAW DFT in VASP 6.6.1, as the difference of total energies with and without a core hole, corrected on a surface for the hole's periodic images. Each functional takes the same structure, which r²SCAN+rVV10 in our DFT code relaxed, mostly from a learned potential's proposal. Each element's binding energies are tied to one measured line, so the functionals' agreement on their size shows little, and it's their changes between members that test them. The runs have a frozen core, and on our test molecules r²SCAN's 2p shifts of Al, Si, P and S were on average 6 to 7% larger than all-electron PySCF's, by up to 0.6 eV, and some metals' were off by as large a share or more. A small shift whose initial- and final-state parts nearly cancel can be off by a larger one. A member with unlike atoms of an element gives the sort that its note names. Unless the quantity names an element, that atom can be of another element from one member to the next, as the one that binds comes first. Outside metals each face has its own zero, its vacuum level, so a change of binding energy between faces includes that of their potentials, and spectra wouldn't show it as it stands. Members can differ in their site and coverage, and their own records have the known errors."], "members": [{"member": "AcOH", "note": "2p3/2 of surface Ga bonded to 4 O, and to 2 O of the species; its sort is unchecked against measurements", "r²SCAN": 0.06, "HSE06": 0.07, "PBEsol": 0.06}, {"member": "CF₃COOH", "note": "2p3/2 of surface Ga bonded to 4 O, and to 2 O of the species; its sort is unchecked against measurements", "r²SCAN": 0.25, "HSE06": 0.27, "PBEsol": 0.23}, {"member": "EtOH", "note": "2p3/2 of surface Ga bonded to 4 O, and to O of the species; its sort is unchecked against measurements", "r²SCAN": 0.08, "HSE06": 0.08, "PBEsol": 0.09}, {"member": "EtSH", "note": "2p3/2 of surface Ga bonded to 4 O, and to S of the species; its sort is unchecked against measurements", "r²SCAN": 0.02, "HSE06": -0.01, "PBEsol": 0.03}, {"member": "HCOOH", "note": "2p3/2 of surface Ga bonded to 4 O, and to 2 O of the species; its sort is unchecked against measurements", "r²SCAN": 0.18, "HSE06": 0.19, "PBEsol": 0.17}, {"member": "H₂O₂", "note": "2p3/2 of surface Ga bonded to 4 O, and to O of the species; its sort is unchecked against measurements", "r²SCAN": 0.04, "HSE06": 0.06, "PBEsol": 0.04}, {"member": "H₂S", "note": "2p3/2 of surface Ga bonded to 4 O, and to S of the species; its sort is unchecked against measurements", "r²SCAN": 0.08, "HSE06": 0.05, "PBEsol": 0.1}, {"member": "MeOH", "note": "2p3/2 of surface Ga bonded to 4 O, and to O of the species; its sort is unchecked against measurements", "r²SCAN": 0.07, "HSE06": 0.06, "PBEsol": 0.08}, {"member": "MeSO₃H", "note": "2p3/2 of surface Ga bonded to 4 O, and to O of the species; its sort is unchecked against measurements", "r²SCAN": 0.51, "HSE06": 0.52, "PBEsol": 0.5}, {"member": "NH₃", "note": "2p3/2 of surface Ga bonded to 4 O, and to N of the species; its sort is unchecked against measurements", "r²SCAN": 0.03, "HSE06": 0.01, "PBEsol": 0.05}, {"member": "N₂H₄", "note": "2p3/2 of surface Ga bonded to 3 O, and to N of the species; its sort is unchecked against measurements", "r²SCAN": -0.11, "HSE06": -0.16, "PBEsol": -0.05}, {"member": "aniline", "note": "2p3/2 of surface Ga bonded to 4 O, and to N of the species; its sort is unchecked against measurements", "r²SCAN": -0.27, "HSE06": -0.29, "PBEsol": -0.24}], "agreement": {"margin": 0.1, "all methods": {"on_each_member's_sign": {"agree": 4, "disagree": 0, "too_close_to_tell": 8}, "on_each_pair's_order": {"agree": 38, "disagree": 0, "too_close_to_tell": 28}}, "HSE06 against r²SCAN": {"on_each_member's_sign": {"agree": 5, "disagree": 0, "too_close_to_tell": 7}, "on_each_pair's_order": {"agree": 42, "disagree": 0, "too_close_to_tell": 24}, "mean_difference": -0.0075, "mean_absolute_difference_as_percent_of_the_mean_size": 13.5, "mean_absolute_difference_in_changes_between_members_as_percent_of_their_mean_size": 13.1}, "PBEsol against r²SCAN": {"on_each_member's_sign": {"agree": 4, "disagree": 0, "too_close_to_tell": 8}, "on_each_pair's_order": {"agree": 38, "disagree": 0, "too_close_to_tell": 28}, "mean_difference": 0.01, "mean_absolute_difference_as_percent_of_the_mean_size": 11.8, "mean_absolute_difference_in_changes_between_members_as_percent_of_their_mean_size": 11.9}}}, {"quantity": "S 2p3/2 binding energy from the clean face's vacuum level, in eV", "methods_and_checks": ["Plane-wave PAW DFT in VASP 6.6.1, as the difference of total energies with and without a core hole, corrected on a surface for the hole's periodic images. Each functional takes the same structure, which r²SCAN+rVV10 in our DFT code relaxed, mostly from a learned potential's proposal. Each element's binding energies are tied to one measured line, so the functionals' agreement on their size shows little, and it's their changes between members that test them. The runs have a frozen core, and on our test molecules r²SCAN's 2p shifts of Al, Si, P and S were on average 6 to 7% larger than all-electron PySCF's, by up to 0.6 eV, and some metals' were off by as large a share or more. A small shift whose initial- and final-state parts nearly cancel can be off by a larger one. A member with unlike atoms of an element gives the sort that its note names. Unless the quantity names an element, that atom can be of another element from one member to the next, as the one that binds comes first. Outside metals each face has its own zero, its vacuum level, so a change of binding energy between faces includes that of their potentials, and spectra wouldn't show it as it stands. Members can differ in their site and coverage, and their own records have the known errors."], "members": [{"member": "EtSH", "note": "2p3/2 of S in C2H5S, bonded to C, and to Ga of the surface; its sort is unchecked against measurements", "r²SCAN": 166.82, "HSE06": 166.87, "PBEsol": 166.9}, {"member": "H₂S", "note": "2p3/2 of S in SH, bonded to H, and to Ga of the surface; its sort is unchecked against measurements", "r²SCAN": 167.26, "HSE06": 167.3, "PBEsol": 167.25}, {"member": "MeSO₃H", "note": "2p3/2 of S in CH3O3S, bonded to 3 O and C; its sort is unchecked against measurements", "r²SCAN": 173.44, "HSE06": 173.67, "PBEsol": 173.04}], "agreement": {"margin": 0.1, "all methods": {"on_each_member's_sign": {"agree": 3, "disagree": 0}, "on_each_pair's_order": {"agree": 3, "disagree": 0}}, "HSE06 against r²SCAN": {"on_each_member's_sign": {"agree": 3, "disagree": 0}, "on_each_pair's_order": {"agree": 3, "disagree": 0}, "mean_difference": 0.107, "mean_absolute_difference_as_percent_of_the_mean_size": 0.1, "mean_absolute_difference_in_changes_between_members_as_percent_of_their_mean_size": 2.9}, "PBEsol against r²SCAN": {"on_each_member's_sign": {"agree": 3, "disagree": 0}, "on_each_pair's_order": {"agree": 3, "disagree": 0}, "mean_difference": -0.11, "mean_absolute_difference_as_percent_of_the_mean_size": 0.1, "mean_absolute_difference_in_changes_between_members_as_percent_of_their_mean_size": 7.3}}}, {"quantity": "N 1s binding energy from the clean face's vacuum level, in eV", "methods_and_checks": ["Plane-wave PAW DFT in VASP 6.6.1, as the difference of total energies with and without a core hole, corrected on a surface for the hole's periodic images. Each functional takes the same structure, which r²SCAN+rVV10 in our DFT code relaxed, mostly from a learned potential's proposal. Each element's binding energies are tied to one measured line, so the functionals' agreement on their size shows little, and it's their changes between members that test them. The runs have a frozen core, and on our test molecules r²SCAN's 2p shifts of Al, Si, P and S were on average 6 to 7% larger than all-electron PySCF's, by up to 0.6 eV, and some metals' were off by as large a share or more. A small shift whose initial- and final-state parts nearly cancel can be off by a larger one. A member with unlike atoms of an element gives the sort that its note names. Unless the quantity names an element, that atom can be of another element from one member to the next, as the one that binds comes first. Outside metals each face has its own zero, its vacuum level, so a change of binding energy between faces includes that of their potentials, and spectra wouldn't show it as it stands. Members can differ in their site and coverage, and their own records have the known errors."], "members": [{"member": "NH₃", "note": "1s of N in NH2, bonded to 2 H, and to Ga of the surface; its sort is unchecked against measurements", "r²SCAN": 403.13, "HSE06": 403.17, "PBEsol": 403.15}, {"member": "N₂H₄", "note": "1s of N in H3N2, bonded to H and N, and to Ga of the surface; its sort is unchecked against measurements", "r²SCAN": 403.65, "HSE06": 403.72, "PBEsol": 403.76}, {"member": "aniline", "note": "1s of N in C6H6N, bonded to H and C, and to Ga of the surface; its sort is unchecked against measurements", "r²SCAN": 402.36, "HSE06": 402.38, "PBEsol": 402.44}], "agreement": {"margin": 0.1, "all methods": {"on_each_member's_sign": {"agree": 3, "disagree": 0}, "on_each_pair's_order": {"agree": 3, "disagree": 0}}, "HSE06 against r²SCAN": {"on_each_member's_sign": {"agree": 3, "disagree": 0}, "on_each_pair's_order": {"agree": 3, "disagree": 0}, "mean_difference": 0.0433, "mean_absolute_difference_as_percent_of_the_mean_size": 0.0, "mean_absolute_difference_in_changes_between_members_as_percent_of_their_mean_size": 3.9}, "PBEsol against r²SCAN": {"on_each_member's_sign": {"agree": 3, "disagree": 0}, "on_each_pair's_order": {"agree": 3, "disagree": 0}, "mean_difference": 0.07, "mean_absolute_difference_as_percent_of_the_mean_size": 0.0, "mean_absolute_difference_in_changes_between_members_as_percent_of_their_mean_size": 7.0}}}]}